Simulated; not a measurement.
{"formula": "La3IrZn", "space_group": "Fmmm", "property": "plasma frequency and Fermi velocity", "method": {"name": "r²SCAN", "program": "The DFT code and BoltzTraP2 26.3.1", "known_error": "In our tests on 28 metals, its plasma frequencies missed the measured ones by 13% in the median and were mostly too high, most of all in the magnets Fe and FeSn, at 1.7 and 2.6 times the measured."}, "notes": ["BoltzTraP2 interpolated the bands from 903 irreducible k-points. The sums over the Fermi surface are at 300 K, without spin–orbit coupling. The plasma frequency is Drude's, unscreened. All electrons are taken to have one mean free path λ, which isn't calculated. Correlations that make electrons heavier are left out."], "values": {"plasma_frequency_eV": 2.63, "rms_fermi_velocity_1e5_m_per_s": 2.89, "resistivity_times_mean_free_path_1e-16_ohm_m2": 22.6, "lowest_plasma_frequency_eV": 2.39, "highest_plasma_frequency_eV": 2.93, "resistivity_times_mean_free_path_along_best_axis_1e-16_ohm_m2": 19.7, "resistivity_times_mean_free_path_along_worst_axis_1e-16_ohm_m2": 25.4}, "structure": {"cell": {"a": 6.607, "b": 9.783, "c": 16.586}, "sites": [["La", "8i", 0, 0, 0.2006], ["La", "16m", 0, 0.193, 0.4019], ["Ir", "8f", 0.25, 0.25, 0.25], ["Zn", "8g", 0.1853, 0, 0]], "relaxed_in": "r²SCAN", "starting_structure": "a calculated one from the Alexandria database"}, "ground_state": {"method": "r²SCAN", "program": "dft", "energy_above_hull_meV_per_atom": 59, "magnetic_order": "none"}, "notes_on_the_results": {"notes": ["The plasma frequency is 2.93 eV along a, 2.55 along b and 2.39 along c, with a root mean square of 2.63. On their own k-mesh, these sums have 0.85 states per eV and atom at the Fermi level.", "The resistivity times λ is 19.7 × 10⁻¹⁶ Ω m² along a, 23.4 along b and 25.4 along c, with a harmonic mean of 22.6."]}, "run_times": {"this_property": ["r²SCAN single point with band energies, 7 runs (10 atoms, 189 k-points): from 12 s (bands at 66 k-points) to 46 s (bands at 903 k-points) on 16 vCPUs (AMD EPYC), summing to 3.5 min.", "BoltzTraP2, band interpolation and Boltzmann transport, 4 runs (10 atoms): from 4 s (8 bands, 66 irreducible k-points) to 9 s (9 bands, 903 irreducible k-points) on 4 vCPUs (AMD EPYC), summing to 24 s.", "Together these used 57 vCPU-minutes."]}}